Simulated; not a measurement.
{"formula": "RbTlNbBr6", "space_group": "C2/c", "property": "magnetic ground state among collinear orders", "method": {"name": "r²SCAN+rVV10", "program": "dft", "known_error": "On insulators without a U in our tests, it told rightly whether a magnet has a net moment or is an antiferromagnet in 124 of 135, missed measured ordered moments by 0.4 μB on average, and gave an order to 9 of 22 that really have none. Its competing phases and elements may have used any of our builds. Put on one zero, their energies agreed within 0.13 meV per atom in nine of ten, but about one magnetic run in fifty ended in another state."}, "notes": ["The moments are spins alone, and a site's is that within a sphere whose radius is about 0.4 of its atom's shortest bond. That holds only a third to three quarters of a 4d or 5d ion's spin.", "The values with spin–orbit coupling rest on a further run, with no atom moved and the spins started along c. All the others leave it out.", "Without a U, the gap in r²SCAN+rVV10 of a compound with moments on an open d shell can be several times too narrow."], "caution": "Some of these results are doubtful; see the notes after them.", "structure": {"cell": {"a": 7.789, "b": 13.836, "c": 12.344, "beta": 90.27}, "sites": [["Rb", "4a", 0, 0, 0], ["Tl", "4e", 0, 0.3382, 0.25], ["Nb", "4e", 0, 0.6694, 0.25], ["Br", "8f", 0.1256, 0.4625, 0.6269], ["Br", "8f", 0.1344, 0.2012, 0.6265], ["Br", "8f", 0.2227, 0.1723, 0.1322]], "relaxed_in": "r²SCAN+rVV10", "starting_structure": "a calculated one from the Alexandria database"}, "values": {"magnetic_order": "ferromagnetic", "kind_of_order_is_decided_in_this_method": true, "net_moment_μB_per_formula_unit": 1.0, "magnetisation_T": 0.035, "site_moments_μB": {"Nb": 0.71}, "with_spin_orbit": {"sizes_of_spin_moments_μB": {"Nb": 0.7}, "net_spin_moment_μB_per_formula_unit": 1.0}, "without_it_on_the_same_k_points": {"sizes_of_spin_moments_μB": {"Nb": 0.71}, "net_spin_moment_μB_per_formula_unit": 1.0}, "list_of_orders_from_another_structure_or_filling": [{"order": "parallel spins", "energy_meV_per_magnetic_atom": 0}, {"order": "spins opposed in all of the Nb–Nb pairs at 7.62 Å, all at 7.65 Å and all at 7.75 Å", "energy_meV_per_magnetic_atom": 1.3}, {"order": "spins opposed in none of the Nb–Nb pairs at 7.62 Å, none at 7.65 Å and all at 7.75 Å", "energy_meV_per_magnetic_atom": 3.4}, {"order": "spins opposed in none of the Nb–Nb pairs at 7.62 Å, all at 7.65 Å and half at 7.75 Å", "energy_meV_per_magnetic_atom": 3.6}]}, "ground_state": {"method": "r²SCAN+rVV10", "program": "dft", "energy_above_hull_meV_per_atom": 83}, "notes_on_the_results": {"notes": ["By their coarse meshes of k-points, the list's energies can be several meV off.", "The runs in the list of orders had another structure, spin state or filling of the orbitals than the ground state, so their energies don't measure the coupling of its spins.", "The crystal's relaxation began in space group P-31c with 18 atoms in the primitive cell, and didn't keep that symmetry.", "This is the lowest state found from 19 collinear starts. The list's distances and energies, per Nb, are from rougher runs with fewer k-points, on one structure close to the final one. With the two compared states relaxed and with the full k-points, the best other state lies 1.3 meV per Nb higher. The list leaves out further states, from +3.8 up.", "The starting structure's symmetry leaves electrons in a partly filled degenerate level, so strains that split it were tried too, and led to this state.", "Parallel spins gain 86 meV per Nb on leaving the crystal's symmetry, under which the electrons share a degenerate level's orbitals equally. That comes from filling some of those orbitals rather than others, together with the distortion, and mostly from the filling if the atoms hardly move."]}}